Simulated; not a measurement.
{"formula": "ZrSnS3", "space_group": "Pnma", "property": "point defect", "of": {"defect": "interstitial Zr"}, "method": {"name": "HSE06 supercell at one k-point, with the atoms held where r²SCAN+rVV10 left them after a search in PBEsol, and corrected for its size", "program": "VASP 6.6.1, with our DFT code for the band gap and the permittivities, and pydefect 0.10.1 for the correction"}, "notes": ["Charges from +4 to −2 were calculated, in a supercell of 60 atoms whose images lie 10.0 Å apart. There, at one mean-value k-point, away from Γ, VASP relaxed 17 defect structures with PBEsol, and then, with r²SCAN+rVV10, the best at each charge that the defect held. A relaxation stops, often at its first step in the second functional, once it is predicted to gain under 4 meV more in the first or 8 meV in the second, and that gain is counted. One that runs out of steps may have up to 50 meV left. The size correction (after Kumagai and Oba) uses a static permittivity of 16 to 31 by axis.", "Where Zr has a partly filled d or f shell, its levels are less sure, since its structures and spins come from semilocal functionals, and a hybrid too can misplace such a shell.", "Each charge's spin was chosen at a k-point that splits degenerate levels, and in PBEsol unless another came close there, so a higher one may be the true one. Only its likeliest places were calculated, so a lower one may have been missed. Only the nearest neighbours are listed, so longer bonds may be left out.", "The remaining notes are on the crystal's structure and ground state.", "The gap in r²SCAN+rVV10 is typically 20 to 30% too narrow, by our tests."], "caution": "Some of these results are doubtful; see the notes after them.", "values": {"host_band_gap_eV": 1.52, "stable_charges": [4, 3, 2, 1, 0], "further_charges_may_be_stable": true, "transition_levels": [{"charges": "+4/+3", "above_valence_band_eV": 0.69, "below_conduction_band_eV": 0.84}, {"charges": "+3/+2", "above_valence_band_eV": 0.95, "below_conduction_band_eV": 0.58}, {"charges": "+2/+1", "above_valence_band_eV": 1.39, "below_conduction_band_eV": 0.13}, {"charges": "+1/0", "above_valence_band_eV": null, "below_conduction_band_eV": null}]}, "structure": {"cell": {"a": 9.303, "b": 3.728, "c": 13.83}, "sites": [["Zr", "4c", 0.1622, 0.25, 0.0484], ["Sn", "4c", 0.0445, 0.25, 0.6715], ["S", "4c", 0.0113, 0.25, 0.8921], ["S", "4c", 0.1702, 0.25, 0.4928], ["S", "4c", 0.2719, 0.25, 0.2167]], "relaxed_in": "r²SCAN+rVV10", "starting_structure": "a measured one from the Crystallography Open Database"}, "ground_state": {"method": "r²SCAN+rVV10", "program": "our DFT code", "energy_above_hull_meV_per_atom": 0, "magnetic_order": "none"}, "notes_on_the_results": {"notes": ["VASP then ran HSE06 on five of the defect's structures and on the perfect cell, with the atoms held. Those are the states that were stable in r²SCAN or might become so, with any other spin that lay lowest in PBEsol but that neither of the two could hold, and the hybrid hasn't tested any other charge. The valence-band top is the perfect cell's highest level, moved by r²SCAN's step from its k-point to the true top, and the gap of 1.5 eV is HSE06's by our DFT code. These values leave out spin–orbit coupling, which hardly changes the ground state's gap.", "As the Fermi level rises through the gap, the defect's charge goes from +4 to +3, then +2, then +1, then 0. (+4/+3) lies 0.69 eV above the valence-band top and 0.84 eV below the conduction-band bottom. (+3/+2) lies 0.95 eV above the valence-band top and 0.58 eV below the conduction-band bottom. (+2/+1) lies 1.39 eV above the valence-band top and 0.13 eV below the conduction-band bottom. (+1/0) isn't settled: at a charge of 0, a further electron may well be held like the one before it, but this method can't show by how much. It isn't known whether the defect can turn negative.", "Counting from the valence-band top, the study from r²SCAN+rVV10's energies, in the same gap, has (+4/+3) at 0.66 eV; (+3/+2) at 0.92 eV; (+2/+1) at 1.28 eV; (+1/0) not settled.", "At a charge of +4, it has 5 S at 2.45 to 2.61 Å. At a charge of +3, with one unpaired electron and 79% of the atoms' spin on two Zr, it has 5 S at 2.50 to 2.61 Å and 1 Sn at 3.04 Å. At a charge of +2, it has 5 S at 2.52 to 2.63 Å, 1 Zr at 2.96 Å and 1 Sn at 3.01 Å. At a charge of +1, with one unpaired electron and 51% of the atoms' spin on one Zr, it has 5 S at 2.55 to 2.67 Å, 1 Sn at 2.92 Å and 1 Zr at 2.98 Å.", "These further numbers aren't settled. By HSE06's own states, at +4, +3, +2, +1 and 0, (+1/0) lies 0.14 eV inside the conduction band. The energy of so spread an electron depends on the cell. At its one k-point, the perfect crystal's lowest empty level lies 0.35 eV above the conduction-band bottom, and the electron gains up to 0.09 eV by exchange with itself.", "In r²SCAN another spin lay about as low at a charge of +2. The hybrid may not have been run with that spin, so such a charge may be more stable than it seems here."], "on_the_method": {"known_error": "This sort of defect wasn't checked systematically, but donors' levels deeper than 0.1 eV were 0.3 eV from measured ones on average, and anion vacancies' 0.5 eV."}}, "run_times": {"this_property": ["Our DFT code, r²SCAN single point, 2 runs (20 atoms): 8 s (20 k-points) and 48 s (84 k-points) on 4 vCPUs.", "Our DFT code, r²SCAN single point with band energies (20 atoms, 20 k-points, bands at 93 k-points): 15 s on 16 vCPUs (AMD EPYC).", "Our DFT code, r²SCAN single point with band energies (20 atoms, 20 k-points, bands at 14 k-points): 28 s on 4 vCPUs (Intel Xeon).", "Our DFT code, HSE06 single point with band energies (20 atoms, 32 k-points, bands at 3 k-points): 2.9 min on 32 vCPUs (AMD EPYC).", "Our DFT code, r²SCAN single point with band energies (20 atoms, 48 k-points, bands at 4 k-points): 16 s on 4 vCPUs (AMD EPYC).", "Our DFT code, r²SCAN DFPT Γ-point phonons, permittivity and Born charges with their ground state (20 atoms, 60 k-points, further k-points of its own for the field's response): 2.4 min on 16 vCPUs (AMD EPYC).", "pydefect, finite-size charge corrections, 23 runs: 2 to 4 s each on 4 vCPUs (AMD EPYC), summing to 55 s.", "Its runs, timed or not, include those on the perfect crystal, and the semilocal search for the defect's structures."]}}